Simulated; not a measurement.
{"subject": "A step of wet etching: the Si–O bond of Si(OH)₃–OCH₃, attacked in water by HF₂⁻, with 3 further water molecules", "context": "The cluster is a free molecule that stands for one site of deposited SiO₂, with no lattice to hold it. The etchant is met in buffered and dilute HF. Clusters and etchants are crossed systematically, so this needn't be a workable etch, and one step's rate isn't a film's etch rate.", "cluster_smiles": "C[O:2][Si:1](O)(O)O", "etchant_smiles": "[F-:3].F", "numbered_atoms": "1 is the centre, 2 leaves it, and 3 or an atom like it attacks. Protons on N, O, S and halogens are free to move, so the names are of the starting forms.", "total_charge": -1, "method": {"search": "A learned potential (OrbMol-v2), with a correction for the solvent that we fitted to DFT, searched at random for the complexes, intermediates and saddles, with protons passing directly or by way of the other molecules. It kept only paths on which the named etchant breaks the named bond, though a water may bind the centre too, and which leave the cluster's other bonds whole. So an attack by another of the molecules, on another bond or on a capping group may be faster. Most of that search ran on a quicker network that we taught to copy the potential, which then refined the lowest. All structures are closed shells, so no path by way of radicals, or of the solid's own electrons and holes, was searched.", "structures_and_vibrations": "B3LYP-D4 in PySCF, in a C-PCM continuum of water with SMD's radii (but at least 2 Å for metals), then converged the lowest candidates, followed each saddle downhill to both its ends by relaxations in short steps, and gave the vibrations, by differences of its forces. Its basis is def2-SVP on H to F, and def2-TZVP on heavier atoms without the main groups' f functions, with diffuse functions on N, chalcogens and halogens. Every structure, vibration and energy here is from DFT or beyond. ", "energies": "Final energies are single points by PySCF, in the def2-TZVPD basis with density fitting, in SMD's continuum of water at 25 °C, with SMD18's radii for Br and I and at least 2 Å for each metal. Elements past Kr have def2's scalar-relativistic core potentials, and there is no other relativity, no spin–orbit coupling and no counterpoise correction. The second continuum is C-PCM, with 1.2 times the van der Waals radii (1.32 Å for H, and at least 2.4 Å for metals) and no surface tensions. The values in a vacuum are on the same structures. There most ions with two or more negative charges don't bind their last electrons, which only the basis holds in. CCSD(T) is a composite estimate of its basis limit in a vacuum, with ωB97M-V's solvation energy added: Hartree–Fock in quadruple zeta, MP2's correlation extrapolated from triple and quadruple zeta (both by PySCF), and Psi4's DLPNO-CCSD(T) less its local MP2 in triple zeta, with its normal cut-offs, but for a tight one on pairs and looser ones on triples. The bases are jun-cc-pV(n+d)Z for H, B to F and Al to Cl, cc-pwCVnZ for the d block, and aug-cc-pwCVnZ less its highest diffuse shell for the heavier p block, with core potentials from Cu on. The d block's outer cores and the heavier p block's d shells are correlated, and other cores are frozen. On 14 small reactions of ours, the local approximation was 0.014 eV (0.6% of their mean size) from canonical CCSD(T) on average, and at most 0.04 eV (3%), and bound every complex a little too weakly.", "charges_and_bond_orders": "Charges, Wiberg's bond orders (both in intrinsic atomic orbitals) and frontier levels are ωB97M-V's in SMD. Atoms are numbered by their lines in that point's own structure, and angles are in degrees.", "free_energies": "A free energy adds to each method's energy the zero-point and thermal terms of a rigid rotor and harmonic oscillator, with Grimme's free-rotor entropy for soft modes, at 1 mol/L. Each state is the lowest arrangement that was found for it, with no symmetry number or entropy of conformers, so values are for one bond. Changes of conformer and of hydrogen bonds, the moves of protons away from an intermediate's centre or within the reactants' and products' complexes, and a metal's uptake of water are all taken to be fast.", "barriers_and_rates": "The barrier is the largest rise in free energy along the path, from the separate reactants, their complex, or any intermediate that is reached before that rise's top. B3LYP-D4, with estimated thermal terms, judges which minima off the path are so reached. But where such a minimum seemed deep enough to raise the barrier, and its way in lay within about 30 kJ/mol of that top, ωB97M-V at 25 °C settles it for all methods. Every method's barrier is along the path that is lowest by ωB97M-V, which needn't be its own lowest. Rates are Eyring's, with no tunnelling or recrossing. The continuum is that of pure water at 25 °C at every temperature, which is a rough stand-in for a hot or concentrated bath, and its own entropy is counted in the energy. Bringing molecules together costs a gas's entropy here, so a barrier from the separate reactants probably grows too fast with temperature, by roughly 15 kJ/mol in 100 K, and these rates give no reliable activation energy."}, "known_errors": "These calculations missed their check against measurements, in every method. On 31 measured rates of molecules in water, ωB97M-V's barriers are 13 kJ/mol (17%) off on average, which is over a hundredfold in rate. It orders 49 of 53 clearly different pairs of molecules' rates rightly, but its differences are about as far off as the measured ones are large. Against 19 etch rates of Si, Ge and their compounds, each taken as one site's barrier, it's 27 kJ/mol (30%) off, and orders only 16 of 21 clear pairs rightly, so it doesn't predict selectivities. Its 22 activation energies are 30 kJ/mol (51%) too low on average. No molecule tested an oxidation, fluoride's attack on Si, or any bond of Si or Ge but Si–O, and nothing tested HfO₂, ZrO₂, a low-k film or any III–V compound but AlN. For Si–O bonds, ωB97M-V's barriers are 13 kJ/mol (19%) too high on average for four methylsiloxanes with H₃O⁺ and OH⁻, but 30 (30%) too low against six etch rates of silica. In our own tests, three new searches in place of the one, with an earlier and less thorough way of following them up, moved 102 barriers by 4 kJ/mol (6%) on average, 13 of them by over 10, and by at most 26. Converging and vibrating the structures again in a triple-zeta basis on every atom moved 21 smaller cases' barriers by 1.2 kJ/mol (1.4%) on average, and by at most 4. The forces leave out the grid's response. Adding it, on a finer grid, moved 34 structures' free energies by 0.3 kJ/mol on average (0.4% of a typical barrier), and by at most 3.", "separate_reactants": {"about": "The zero of every level is the cluster alone at 1 mol/L, and the etchant together with its waters at 1 mol/L, each in the continuum. The etchant's waters are arranged as in a further search, for forms with fewer hydrogen bonds, whose softer vibrations lower the free energy. ", "cluster": {"centre": "Si3", "centre's_charge": 1.97, "centre's_neighbours": [{"atoms": "Si3–O2", "group": "O(C), which leaves", "length_ang": 1.628, "bond_order": 0.73, "charge": -0.78, "hydrogen_bonds_accepted": 0}, {"atoms": "Si3–O4", "group": "OH", "length_ang": 1.635, "bond_order": 0.75, "charge": -0.92, "hydrogen_bonds_accepted": 0, "angle_from_the_leaving_atom": 114}, {"atoms": "Si3–O5", "group": "OH", "length_ang": 1.634, "bond_order": 0.75, "charge": -0.92, "hydrogen_bonds_accepted": 0, "angle_from_the_leaving_atom": 108}, {"atoms": "Si3–O6", "group": "OH", "length_ang": 1.634, "bond_order": 0.75, "charge": -0.92, "hydrogen_bonds_accepted": 0, "angle_from_the_leaving_atom": 107}], "highest_filled_eV": -10.908, "lowest_empty_eV": 0.678}, "etchant_with_its_waters": {"molecules": "HF₂⁻ + 3 H₂O", "highest_filled_eV": -11.33, "imaginary_modes_counted_as_real_per_cm": ["52i"]}}, "mechanism": "associative: the centre takes a new group, and the bond breaks afterwards", "lowest_path_found": [{"point": "the reactants' complex", "molecules": "SiCH₆O₄ + HF₂⁻ + 3 H₂O", "free_energy_at_25_C_kJ_per_mol": {"ωB97M-V": 16.5, "PBE0-D3(BJ)": 9.3, "r²SCAN-D4": 3.7, "LC-ωPBE-D3(BJ)": 21.2, "CCSD(T)": 21.8, "ωB97M-V in C-PCM": 10.0}, "energy_without_thermal_terms_by_ωB97M-V_kJ_per_mol": -63.5, "centre": "Si3", "centre's_charge": 1.94, "centre's_neighbours": [{"atoms": "Si3–O2", "group": "O(C), which leaves", "length_ang": 1.652, "bond_order": 0.68, "charge": -0.75, "hydrogen_bonds_accepted": 1}, {"atoms": "Si3–O4", "group": "OH", "length_ang": 1.625, "bond_order": 0.78, "charge": -0.94, "hydrogen_bonds_accepted": 0, "angle_from_the_leaving_atom": 106}, {"atoms": "Si3–O5", "group": "OH", "length_ang": 1.624, "bond_order": 0.78, "charge": -0.95, "hydrogen_bonds_accepted": 0, "angle_from_the_leaving_atom": 111}, {"atoms": "Si3–O6", "group": "OH", "length_ang": 1.638, "bond_order": 0.75, "charge": -0.92, "hydrogen_bonds_accepted": 0, "angle_from_the_leaving_atom": 112}]}, {"point": "saddle 1", "what": "Between the two ends of its descents, Si3–F8 forms and H19 moves from F8 to F7.", "unstable_mode_per_cm": "126i", "that_mode_mostly_changes": ["Si3–F8"], "free_energy_at_25_C_kJ_per_mol": {"ωB97M-V": 48.5, "PBE0-D3(BJ)": 52.9, "r²SCAN-D4": 43.7, "LC-ωPBE-D3(BJ)": 57.8, "CCSD(T)": 53.7, "ωB97M-V in C-PCM": 46.1}, "energy_without_thermal_terms_by_ωB97M-V_kJ_per_mol": -33.3, "centre": "Si3", "centre's_charge": 1.9, "centre's_neighbours": [{"atoms": "Si3–O2", "group": "O(C), which leaves", "length_ang": 1.685, "bond_order": 0.61, "charge": -0.75, "hydrogen_bonds_accepted": 1}, {"atoms": "Si3–O4", "group": "OH", "length_ang": 1.652, "bond_order": 0.74, "charge": -0.91, "hydrogen_bonds_accepted": 0, "angle_from_the_leaving_atom": 99}, {"atoms": "Si3–O5", "group": "OH", "length_ang": 1.666, "bond_order": 0.69, "charge": -0.89, "hydrogen_bonds_accepted": 1, "angle_from_the_leaving_atom": 98}, {"atoms": "Si3–O6", "group": "OH", "length_ang": 1.651, "bond_order": 0.74, "charge": -0.91, "hydrogen_bonds_accepted": 0, "angle_from_the_leaving_atom": 94}, {"atoms": "Si3–F8", "group": "F", "length_ang": 2.116, "bond_order": 0.25, "charge": -0.62, "hydrogen_bonds_accepted": 1, "angle_from_the_leaving_atom": 178}], "other_changing_bonds": [{"atoms": "F7–H19", "length_ang": 1.015, "bond_order": 0.55}, {"atoms": "F8–H19", "length_ang": 1.333, "bond_order": 0.26}]}, {"point": "intermediate 1", "what": "an adduct", "molecules": "SiCH₆O₄F⁻ + HF + 3 H₂O", "free_energy_at_25_C_kJ_per_mol": {"ωB97M-V": 30.9, "PBE0-D3(BJ)": 34.7, "r²SCAN-D4": 21.9, "LC-ωPBE-D3(BJ)": 40.0, "CCSD(T)": 34.1, "ωB97M-V in C-PCM": 29.6}, "energy_without_thermal_terms_by_ωB97M-V_kJ_per_mol": -57.5, "centre": "Si3", "centre's_charge": 1.9, "centre's_neighbours": [{"atoms": "Si3–O2", "group": "O(C), which leaves", "length_ang": 1.792, "bond_order": 0.49, "charge": -0.68, "hydrogen_bonds_accepted": 1}, {"atoms": "Si3–O4", "group": "OH", "length_ang": 1.68, "bond_order": 0.68, "charge": -0.89, "hydrogen_bonds_accepted": 1, "angle_from_the_leaving_atom": 90}, {"atoms": "Si3–O5", "group": "OH", "length_ang": 1.685, "bond_order": 0.68, "charge": -0.89, "hydrogen_bonds_accepted": 1, "angle_from_the_leaving_atom": 90}, {"atoms": "Si3–O6", "group": "OH", "length_ang": 1.668, "bond_order": 0.72, "charge": -0.92, "hydrogen_bonds_accepted": 0, "angle_from_the_leaving_atom": 91}, {"atoms": "Si3–F8", "group": "F", "length_ang": 1.745, "bond_order": 0.47, "charge": -0.63, "hydrogen_bonds_accepted": 1, "angle_from_the_leaving_atom": 178}]}, {"point": "saddle 2", "what": "Between the two ends of its descents, H21 moves from O10 to O2.", "unstable_mode_per_cm": "456i", "that_mode_mostly_changes": ["O2–H21", "O10–H21"], "free_energy_at_25_C_kJ_per_mol": {"ωB97M-V": 64.2, "PBE0-D3(BJ)": 58.9, "r²SCAN-D4": 44.4, "LC-ωPBE-D3(BJ)": 67.6, "CCSD(T)": 73.1, "ωB97M-V in C-PCM": 61.2}, "energy_without_thermal_terms_by_ωB97M-V_kJ_per_mol": -28.5, "centre": "Si3", "centre's_charge": 1.91, "centre's_neighbours": [{"atoms": "Si3–O2", "group": "O(C), which leaves", "length_ang": 1.799, "bond_order": 0.47, "charge": -0.66, "hydrogen_bonds_accepted": 1}, {"atoms": "Si3–O4", "group": "OH", "length_ang": 1.67, "bond_order": 0.71, "charge": -0.92, "hydrogen_bonds_accepted": 0, "angle_from_the_leaving_atom": 90}, {"atoms": "Si3–O5", "group": "OH", "length_ang": 1.684, "bond_order": 0.68, "charge": -0.89, "hydrogen_bonds_accepted": 1, "angle_from_the_leaving_atom": 90}, {"atoms": "Si3–O6", "group": "OH", "length_ang": 1.68, "bond_order": 0.68, "charge": -0.89, "hydrogen_bonds_accepted": 1, "angle_from_the_leaving_atom": 88}, {"atoms": "Si3–F8", "group": "F", "length_ang": 1.739, "bond_order": 0.49, "charge": -0.66, "hydrogen_bonds_accepted": 0, "angle_from_the_leaving_atom": 178}], "other_changing_bonds": [{"atoms": "O2–H21", "length_ang": 1.256, "bond_order": 0.37}, {"atoms": "O10–H21", "length_ang": 1.165, "bond_order": 0.47}]}, {"point": "intermediate 2", "what": "an adduct", "molecules": "SiCH₇O₄F + F⁻ + 3 H₂O", "free_energy_at_25_C_kJ_per_mol": {"ωB97M-V": 23.4, "PBE0-D3(BJ)": 30.0, "r²SCAN-D4": 16.9, "LC-ωPBE-D3(BJ)": 33.7, "CCSD(T)": 25.5, "ωB97M-V in C-PCM": 26.2}, "energy_without_thermal_terms_by_ωB97M-V_kJ_per_mol": -60.4, "centre": "Si3", "centre's_charge": 1.92, "centre's_neighbours": [{"atoms": "Si3–O2", "group": "OH(C), which leaves", "length_ang": 2.058, "bond_order": 0.3, "charge": -0.58, "hydrogen_bonds_accepted": 0}, {"atoms": "Si3–O4", "group": "OH", "length_ang": 1.664, "bond_order": 0.7, "charge": -0.93, "hydrogen_bonds_accepted": 0, "angle_from_the_leaving_atom": 82}, {"atoms": "Si3–O5", "group": "OH", "length_ang": 1.647, "bond_order": 0.75, "charge": -0.94, "hydrogen_bonds_accepted": 0, "angle_from_the_leaving_atom": 89}, {"atoms": "Si3–O6", "group": "OH", "length_ang": 1.643, "bond_order": 0.75, "charge": -0.94, "hydrogen_bonds_accepted": 0, "angle_from_the_leaving_atom": 87}, {"atoms": "Si3–F7", "group": "F", "length_ang": 1.682, "bond_order": 0.52, "charge": -0.65, "hydrogen_bonds_accepted": 0, "angle_from_the_leaving_atom": 176}]}, {"point": "saddle 3", "what": "Between the two ends of its descents, Si3–O2 breaks.", "unstable_mode_per_cm": "105i", "that_mode_mostly_changes": ["O2–Si3"], "free_energy_at_25_C_kJ_per_mol": {"ωB97M-V": 25.9, "PBE0-D3(BJ)": 32.1, "r²SCAN-D4": 19.3, "LC-ωPBE-D3(BJ)": 37.1, "CCSD(T)": 28.8, "ωB97M-V in C-PCM": 27.3}, "energy_without_thermal_terms_by_ωB97M-V_kJ_per_mol": -58.0, "centre": "Si3", "centre's_charge": 1.93, "centre's_neighbours": [{"atoms": "Si3–O2", "group": "OH(C), which leaves", "length_ang": 2.198, "bond_order": 0.24, "charge": -0.59, "hydrogen_bonds_accepted": 0}, {"atoms": "Si3–O4", "group": "OH", "length_ang": 1.658, "bond_order": 0.71, "charge": -0.92, "hydrogen_bonds_accepted": 0, "angle_from_the_leaving_atom": 80}, {"atoms": "Si3–O5", "group": "OH", "length_ang": 1.638, "bond_order": 0.76, "charge": -0.94, "hydrogen_bonds_accepted": 0, "angle_from_the_leaving_atom": 87}, {"atoms": "Si3–O6", "group": "OH", "length_ang": 1.635, "bond_order": 0.76, "charge": -0.94, "hydrogen_bonds_accepted": 0, "angle_from_the_leaving_atom": 86}, {"atoms": "Si3–F7", "group": "F", "length_ang": 1.667, "bond_order": 0.54, "charge": -0.64, "hydrogen_bonds_accepted": 0, "angle_from_the_leaving_atom": 176}]}, {"point": "the products' complex", "molecules": "SiH₃O₃F + CH₄O + F⁻ + 3 H₂O", "free_energy_at_25_C_kJ_per_mol": {"ωB97M-V": 7.3, "PBE0-D3(BJ)": -0.3, "r²SCAN-D4": -9.0, "LC-ωPBE-D3(BJ)": 13.5, "CCSD(T)": 10.7, "ωB97M-V in C-PCM": 1.0}, "energy_without_thermal_terms_by_ωB97M-V_kJ_per_mol": -80.4, "centre": "Si3", "centre's_charge": 1.98, "centre's_neighbours": [{"atoms": "Si3–O2", "group": "OH(C), which leaves", "length_ang": 3.597, "bond_order": 0, "charge": -0.62, "hydrogen_bonds_accepted": 1}, {"atoms": "Si3–O4", "group": "OH", "length_ang": 1.62, "bond_order": 0.79, "charge": -0.95, "hydrogen_bonds_accepted": 0}, {"atoms": "Si3–O5", "group": "OH", "length_ang": 1.633, "bond_order": 0.75, "charge": -0.92, "hydrogen_bonds_accepted": 1}, {"atoms": "Si3–O6", "group": "OH", "length_ang": 1.615, "bond_order": 0.81, "charge": -0.96, "hydrogen_bonds_accepted": 0}, {"atoms": "Si3–F7", "group": "F", "length_ang": 1.616, "bond_order": 0.61, "charge": -0.6, "hydrogen_bonds_accepted": 0}]}], "barrier": {"at_25_C_kJ_per_mol": {"ωB97M-V": 64.2, "PBE0-D3(BJ)": 58.9, "r²SCAN-D4": 44.4, "LC-ωPBE-D3(BJ)": 67.6, "CCSD(T)": 73.1, "ωB97M-V in C-PCM": 61.2}, "range_over_the_methods_kJ_per_mol": 28.7, "that_range_as_percent_of_ωB97M-V's_barrier": 45, "by_ωB97M-V_it_runs": "from the separate reactants to saddle 2", "its_parts_by_ωB97M-V_kJ_per_mol": {"energy_in_a_vacuum": -70.2, "the_continuum": 41.7, "zero_point_energy": 21.1, "thermal_enthalpy": -14.1, "minus_T_times_entropy": 85.7}, "the_same_rise_by_the_structures'_B3LYP-D4_kJ_per_mol": 67.4}, "rates": [{"celsius": 25, "barrier_by_ωB97M-V_kJ_per_mol": 64.2, "log10_of_the_rate_per_second_with_1_mol_per_L_of_etchant": {"ωB97M-V": 1.6, "PBE0-D3(BJ)": 2.5, "r²SCAN-D4": 5.0, "LC-ωPBE-D3(BJ)": 1.0, "CCSD(T)": 0.0, "ωB97M-V in C-PCM": 2.1}, "log10_of_the_dilute_rate_constant_from_the_separate_reactants_by_ωB97M-V_L_per_mol_s": 1.6}, {"celsius": 80, "barrier_by_ωB97M-V_kJ_per_mol": 78.8, "log10_of_the_rate_per_second_with_1_mol_per_L_of_etchant": {"ωB97M-V": 1.2, "PBE0-D3(BJ)": 2.0, "r²SCAN-D4": 4.1, "LC-ωPBE-D3(BJ)": 0.7, "CCSD(T)": -0.1, "ωB97M-V in C-PCM": 1.6}}], "another_path": {"mechanism": "associative: the centre takes a new group, and the bond breaks afterwards", "points": ["the reactants' complex", {"point": "saddle 4", "what": "Between the two ends of its descents, Si3–F8 forms and H23 moves from F7 to O2.", "unstable_mode_per_cm": "175i", "that_mode_mostly_changes": ["Si3–F8"], "free_energy_at_25_C_kJ_per_mol": {"ωB97M-V": 67.3, "PBE0-D3(BJ)": 70.5, "r²SCAN-D4": 61.3, "LC-ωPBE-D3(BJ)": 75.3, "CCSD(T)": 73.3, "ωB97M-V in C-PCM": 62.0}, "energy_without_thermal_terms_by_ωB97M-V_kJ_per_mol": -9.7, "centre": "Si3", "centre's_charge": 1.91, "centre's_neighbours": [{"atoms": "Si3–O2", "group": "O(C), which leaves", "length_ang": 1.688, "bond_order": 0.6, "charge": -0.7, "hydrogen_bonds_accepted": 1}, {"atoms": "Si3–O4", "group": "OH", "length_ang": 1.629, "bond_order": 0.78, "charge": -0.92, "hydrogen_bonds_accepted": 0, "angle_from_the_leaving_atom": 98}, {"atoms": "Si3–O5", "group": "OH", "length_ang": 1.645, "bond_order": 0.74, "charge": -0.92, "hydrogen_bonds_accepted": 0, "angle_from_the_leaving_atom": 100}, {"atoms": "Si3–O6", "group": "OH", "length_ang": 1.653, "bond_order": 0.71, "charge": -0.9, "hydrogen_bonds_accepted": 1, "angle_from_the_leaving_atom": 100}, {"atoms": "Si3–F8", "group": "F", "length_ang": 2.346, "bond_order": 0.18, "charge": -0.73, "hydrogen_bonds_accepted": 1, "angle_from_the_leaving_atom": 176}], "other_changing_bonds": [{"atoms": "O2–H23", "length_ang": 1.405, "bond_order": 0.24}, {"atoms": "F7–H23", "length_ang": 1.013, "bond_order": 0.56}]}, "intermediate 2", "saddle 3", "the products' complex"], "barrier_at_25_C_kJ_per_mol": {"ωB97M-V": 67.3, "PBE0-D3(BJ)": 70.5, "r²SCAN-D4": 61.3, "LC-ωPBE-D3(BJ)": 75.3, "CCSD(T)": 73.3, "ωB97M-V in C-PCM": 62.0}}, "net_reaction": {"about": "That bond's reaction with the neutral reagent, between separate molecules in the continuum with no explicit water, each at 1 mol/L but for water, which is pure. Against eight measured equilibria, ωB97M-V's net reactions are 28 kJ/mol (109%) too favourable for the four in which HF replaces a borate's OH, and 6 (47%) off on average for the rest. Against the NBS tables (Wagman et al., J. Phys. Chem. Ref. Data 11, Suppl. 2, 1982), ωB97M-V in SMD hydrates a lone HF 14 kJ/mol (43%) too weakly, and a water 4 kJ/mol (16%) too strongly, which by itself makes the side with HF too high.", "smiles": "CO[Si](O)(O)O + F >> CO + O[Si](O)(O)F", "free_energy_at_25_C_kJ_per_mol": {"ωB97M-V": -43.4, "PBE0-D3(BJ)": -43.2, "r²SCAN-D4": -46.6, "LC-ωPBE-D3(BJ)": -42.4, "CCSD(T)": -43.6, "ωB97M-V in C-PCM": -41.1}, "energy_without_thermal_terms_by_ωB97M-V_kJ_per_mol": -38.7}, "other_saddles_or_held_points": {"about": "These are the structures' own B3LYP-D4 energies, with no thermal terms, above the reactants' complex. None is on the paths above.", "list": [{"between": ["the reactants' complex", "an adduct"], "is_a_saddle": true, "energy_kJ_per_mol": 79.4, "changing_bonds_ang": ["Si–F 2.34", "O–H 1.41", "F–H 1.01"]}, {"between": ["intermediate 2", "an adduct"], "is_a_saddle": true, "energy_kJ_per_mol": 85.7, "changing_bonds_ang": ["O–H 1.27", "O–H 1.48", "O–H 1.05", "O–H 1.15"]}]}, "starts_in_the_search": 9370, "series": ["Si(OH)₃ bound to a precursor's leftover group, in which what changes is the group that leaves", "Si(OH)₃–OCH₃ with each etchant"], "structures_ang": {"the separate cluster": ["C 0.261 1.029 1.605", "O 0.494 -0.170 0.859", "Si -0.060 -0.488 -0.638", "O -1.689 -0.574 -0.744", "O 0.528 -1.945 -1.089", "O 0.415 0.753 -1.590", "H 0.673 1.904 1.078", "H -0.818 1.183 1.771", "H 0.762 0.927 2.577", "H -2.152 -1.304 -0.304", "H 1.480 -2.113 -1.018", "H 0.107 0.798 -2.508"], "the reactants' complex": ["C 2.094 -1.093 0.959", "O 0.676 -1.267 0.853", "Si -0.429 -0.503 1.816", "O -1.891 -0.903 1.232", "O -0.119 1.088 1.904", "O -0.324 -1.001 3.373", "F -2.511 1.928 -1.455", "F -2.487 -0.371 -1.257", "O 1.511 0.962 -2.100", "O -0.038 2.442 -0.371", "O -0.012 -1.296 -1.853", "H 2.571 -1.730 0.202", "H 2.450 -1.393 1.957", "H 2.373 -0.044 0.774", "H -2.127 -0.712 0.284", "H -0.075 1.612 1.049", "H -0.519 -1.927 3.576", "H -2.516 0.874 -1.374", "H 0.962 0.135 -2.108", "H 1.481 1.296 -3.009", "H -0.934 2.349 -0.760", "H 0.551 1.957 -1.000", "H -0.941 -0.980 -1.775", "H 0.254 -1.422 -0.916"], "saddle 1": ["C -1.443 2.483 -0.264", "O -0.253 1.782 0.075", "Si -0.223 0.453 1.112", "O -0.888 1.159 2.450", "O -1.208 -0.547 0.215", "O 1.414 0.257 1.006", "F 0.725 -3.285 1.622", "F -0.111 -1.229 2.390", "O 0.086 -1.108 -2.230", "O 1.260 1.440 -2.170", "O 1.824 -2.910 -0.970", "H -2.163 1.823 -0.777", "H -1.179 3.308 -0.941", "H -1.926 2.904 0.633", "H -0.999 0.557 3.200", "H -1.431 -1.388 0.639", "H 1.770 -0.479 1.523", "H -0.478 -0.954 -1.442", "H 0.361 -2.402 1.964", "H 0.548 -0.246 -2.342", "H 0.907 2.051 -2.834", "H 0.744 1.631 -1.346", "H 1.432 -3.027 -0.085", "H 1.230 -2.270 -1.426"], "intermediate 1": ["C -1.105 1.813 1.980", "O -1.143 0.678 1.113", "Si 0.201 -0.505 1.028", "O -0.754 -1.535 0.105", "O 1.155 0.640 0.243", "O 0.228 -0.619 2.692", "F -2.348 1.267 -0.845", "F 1.492 -1.673 0.898", "O 2.562 -2.130 -1.652", "O 0.074 1.421 -2.220", "O 0.023 -1.377 -2.623", "H -0.146 2.347 1.894", "H -1.918 2.496 1.694", "H -1.252 1.502 3.025", "H -1.693 -1.303 0.073", "H -1.808 0.985 0.025", "H 0.908 -1.218 3.030", "H 2.309 -2.039 -0.714", "H 2.054 0.335 0.051", "H 1.737 -1.876 -2.122", "H 0.541 1.243 -1.372", "H -0.859 1.494 -1.935", "H -0.317 -1.552 -1.718", "H 0.059 -0.394 -2.651"], "saddle 2": ["C -2.282 -0.024 -1.230", "O -1.303 0.405 -0.281", "Si -0.932 -0.545 1.202", "O -2.567 -0.673 1.519", "O -0.170 -1.712 0.257", "O -0.050 0.777 1.748", "F 3.605 0.070 -0.110", "F -0.545 -1.428 2.648", "O 1.814 -0.963 -1.602", "O 0.541 1.316 -1.554", "O 2.088 2.048 0.421", "H -2.194 -1.103 -1.433", "H -2.117 0.528 -2.167", "H -3.294 0.194 -0.859", "H -2.764 -1.187 2.315", "H 0.157 -2.465 0.771", "H 0.323 0.626 2.629", "H 1.153 -1.330 -0.974", "H 2.559 -0.616 -1.013", "H 1.047 0.459 -1.757", "H -0.346 0.912 -0.916", "H 1.146 1.763 -0.875", "H 2.734 1.287 0.258", "H 1.398 1.661 1.002"], "intermediate 2": ["C 1.852 -0.229 -0.340", "O 0.563 0.395 -0.450", "Si -0.539 0.344 -2.187", "O 0.898 0.866 -2.845", "O -0.780 -1.269 -1.955", "O -1.553 1.425 -1.479", "F -1.365 0.362 -3.653", "F -0.639 -0.134 1.731", "O -0.721 -2.470 0.520", "O -1.530 2.261 1.151", "O 1.319 -0.303 3.497", "H 1.802 -1.284 -0.651", "H 2.186 -0.168 0.704", "H 2.557 0.311 -0.983", "H 0.856 0.975 -3.806", "H -0.651 -1.674 -1.065", "H 0.049 0.195 0.392", "H -1.448 1.731 -0.548", "H 0.107 -2.929 0.725", "H -0.707 -1.652 1.078", "H -2.452 2.394 1.417", "H -1.276 1.375 1.515", "H 0.564 -0.234 2.861", "H 0.907 -0.289 4.373"], "saddle 3": ["C 1.886 -0.249 -0.313", "O 0.624 0.423 -0.400", "Si -0.564 0.365 -2.248", "O 0.886 0.888 -2.857", "O -0.765 -1.237 -1.970", "O -1.543 1.440 -1.501", "F -1.382 0.381 -3.701", "F -0.624 -0.145 1.797", "O -0.801 -2.409 0.494", "O -1.597 2.179 1.129", "O 1.376 -0.286 3.507", "H 1.778 -1.323 -0.534", "H 2.297 -0.125 0.700", "H 2.570 0.204 -1.040", "H 0.882 1.003 -3.818", "H -0.677 -1.622 -1.064", "H 0.111 0.214 0.429", "H -1.462 1.699 -0.551", "H 0.000 -2.917 0.692", "H -0.751 -1.609 1.079", "H -2.530 2.272 1.372", "H -1.309 1.311 1.515", "H 0.603 -0.228 2.890", "H 0.991 -0.230 4.393"], "the products' complex": ["C 0.505 -2.555 1.869", "O 1.307 -1.515 1.313", "Si -0.789 1.405 1.175", "O 0.473 0.872 2.039", "O -0.280 2.206 -0.155", "O -1.899 0.284 0.828", "F -1.502 2.478 2.150", "F -1.731 -0.753 -1.448", "O 2.030 1.288 -1.405", "O 0.852 -1.258 -1.317", "O -1.648 1.664 -2.364", "H -0.567 -2.382 1.676", "H 0.789 -3.537 1.455", "H 0.669 -2.570 2.956", "H 0.838 -0.032 1.795", "H -0.816 2.107 -0.998", "H -1.862 -0.178 -0.079", "H -0.122 -1.080 -1.402", "H 1.301 1.705 -0.894", "H 2.795 1.306 -0.810", "H 1.285 -0.382 -1.431", "H 1.151 -1.478 0.328", "H -1.072 1.718 -3.141", "H -1.708 0.691 -2.141"], "saddle 4": ["C 1.290 0.748 -2.272", "O 0.545 -0.107 -1.393", "Si 0.969 -0.388 0.217", "O -0.279 -1.363 0.600", "O 2.458 -1.059 0.021", "O 0.934 1.160 0.796", "F -1.581 -0.814 -2.299", "F 1.666 -0.664 2.441", "O -0.234 -2.124 3.242", "O -1.384 2.660 0.178", "O -3.221 0.670 -0.621", "H 0.833 0.689 -3.268", "H 1.256 1.788 -1.915", "H 2.337 0.414 -2.333", "H -0.356 -1.709 1.521", "H 2.869 -1.218 0.888", "H 1.205 1.172 1.730", "H -3.956 1.052 -1.125", "H 0.068 -3.036 3.370", "H 0.599 -1.583 3.089", "H -2.026 1.970 -0.098", "H -0.574 2.162 0.412", "H -0.687 -0.539 -1.913", "H -2.733 0.120 -1.267"]}, "run_times": ["search by a learned potential (OrbMol-v2) plus a model of solvation (24 atoms): 658 s on 32 vCPUs (AMD EPYC).", "convergence of saddles, with the descents to their ends, by B3LYP-D4 in C-PCM water, in PySCF, 6 runs (24 atoms): 247 to 619 s each on 8 vCPUs (AMD EPYC, Intel Xeon).", "relaxation of the lowest candidates by B3LYP-D4 in C-PCM water, in PySCF, 4 runs (24 atoms): 287 to 326 s each on 8 vCPUs (AMD EPYC, Intel Xeon).", "vibrations by B3LYP-D4 in C-PCM water, in PySCF, 8 runs (24 atoms): 437 to 861 s each on 16 vCPUs (AMD EPYC, Intel Xeon).", "def2-TZVPD single points in PySCF, in four functionals in SMD water, and in ωB97M-V also in C-PCM and a vacuum, 15 runs (2 to 24 atoms): 11 to 935 s each on 4 vCPUs (AMD EPYC, Intel Xeon).", "search by a learned potential (OrbMol-v2) plus a model of solvation, 2 runs (12 atoms): 44 to 333 s each on 16 vCPUs (AMD EPYC).", "relaxation of the lowest candidates by B3LYP-D4 in C-PCM water, in PySCF, 5 runs (2 to 12 atoms): 12 to 115 s each on 4 vCPUs (AMD EPYC, Intel Xeon).", "vibrations by B3LYP-D4 in C-PCM water, in PySCF, 5 runs (2 to 12 atoms): 7 to 253 s each on 4 vCPUs (AMD EPYC, Intel Xeon).", "search by a learned potential (OrbMol-v2) plus a model of solvation, 3 runs (2 to 8 atoms): 11 to 142 s each on 4 vCPUs (AMD EPYC)."]}